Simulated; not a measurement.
{"film": "amorphous In–Mg oxide (In:Mg = 5:1)", "defect": "one added H", "series": "Added H atoms in amorphous In–Mg oxide (In:Mg = 5:1), from site to site", "method": "Plane-wave PAW DFT in our DFT code, at the one k-point (¼, ¼, ¼) and at the film's own fixed lattice. r²SCAN found the structures, with the middle of a smooth cutoff at 330 eV in the searches and then at 540 eV. HSE06, DD-PBE0 and HISS are single points at those structures, at 510 eV. DD-PBE0 has 1/ε∞ = 0.254 of exact exchange, by the film's calculated ε∞, and HISS is a double range-separated hybrid. An even number of electrons was relaxed without spin, and then tested for a lower magnetic state in r²SCAN, but in the hybrids only at saddles with a narrow gap. \"HSE06, relaxed\" is no single point, but has each structure converged again in HSE06. At each charge DFT relaxed starting structures about the site, and for a full shell that stayed there a learned potential proposed more. The lowest form at the site was taken, which needn't be the lowest in the cell. Where hops were searched, it then settled, step by step, into any lower minimum that it reaches with its electrons kept, either over less than 0.2 eV or, if that minimum is no hop away, by a way no higher than its lowest hop. Values are for the settled form unless they say otherwise. H was searched throughout one sphere, of radius 3.5 Å about an O, so its forms lie at different places. At +1 it's a hydroxyl. At −1 it was searched as H⁻ on metal, and separately as a hydroxyl beside two electrons that metals trap within 4.2 Å of the H, and a level takes the lower of those in each method unless it says otherwise. That second search mostly began by drawing two metals together as the O between them made way, or by making room for a lone pair on any Sn, Sb or Ge. It had no learned potential, hops or settling, so how fast its form arises is unknown, and charge 0 wasn't started from it. A formation energy has the Fermi level at the conduction edge, counts O from ½O₂ and H from ½H₂ at rest, and has Kumagai and Oba's correction for a charge's images. A level (q/q′) is the Fermi level at which those charges tie. Levels are counted from the same method's conduction edge in the perfect cell, with its atoms at rest, so a negative one is in the gap and a positive one in the band. That edge is at Γ, from a 2×2×2 mesh. Electrons that spread over more than a quarter of the atoms are the band's, and give no value. Atoms' shares and charges, lengths and harmonic wavenumbers are r²SCAN's. A free energy adds the ideal gas and three modes for each atom that comes or goes, and no other change in the film's vibrations or edges. To see whether the glass itself had relaxed, each full shell's form was undone, with any missing O put back in the best of up to 25 holes. A form one hop away wasn't, and may include such a gain. It's the end of one of the lowest few hops, and others may end lower. A metal counts as bonded to O and to H within 2.65 and 2.45 Å for In and 2.65 and 2.45 Å for Mg. A bond to O is broken or made if it passes that by 0.15 Å on both sides. Coordinates are in Å from the O, the vacant site, the H or the middle of two H.", "film's_making": "The film is modelled by 6 cubic and periodic cells of 145 atoms, with no surface and no hydrogen of their own. They're fully oxidised (In at +3, Mg at +2), so no cation dopes them, and they have no carriers. A learned potential cooled each from a melt, at 30 K/ps from 1,900 to 700 K, at no pressure. Its cations began mixed at random, and cells so small can't show whether they would separate. 2 more of this film's cells were dropped for beginning to crystallise. r²SCAN relaxed the cells to zero pressure, though a cube keeps a shear stress, mostly of 1 to 2 GPa, and aged them: it put a vacancy (neutral, and +2) or a proton at each O, or a hydride beside each metal atom, relaxed, undid that and relaxed again, and kept forms that were over 0.04 eV lower with no O–O or metal–metal bond. A wider search can still find lower ones. A sputtered or ALD film isn't made so, and its structure may differ.", "known_errors": "A random sample of defects was repeated, across some tens of amorphous oxides of In or Sn with various other cations. At the same structures, 34 r²SCAN levels differed in VASP by 0.03 eV, and 70 formation energies by 0.05 (root mean squares; 2 and 4% of the gap). From each method's conduction edge, 136 levels lay on average 0.53 eV higher in r²SCAN than in the RPA with G₀W₀'s edge, and 0.38 higher in HSE06 (20 and 14% of G₀W₀'s gap). DD-PBE0's and HISS's differed from the RPA's by 2 and 4% of it (root mean squares), though their gaps are 19 and 23% wider. None of those was a one-electron level, or that of a hydroxyl's own search. At 16 sites in ten oxides with other cations than In, Ga and Zn, about 50% more starts were added to r²SCAN's search for a hydroxyl at −1. Fourteen kept their energy within 0.05 eV. One came out 0.09 eV higher, and one 0.74 lower, which lowers its level by about a third of r²SCAN's gap. The following tests are of the same methods in amorphous In–Ga–Zn oxides. At 34 sites r²SCAN's search was repeated with twice the effort and another seed. Of their 60 forms, 49 kept their energy within 0.05 eV. Seven came out lower, by up to 0.4 eV (about 30% of r²SCAN's gap), and four higher, by up to 0.75. Forms in five compositions were relaxed again in cells eight times as large, in r²SCAN at the lower cutoff and with no new search. Some bare vacancies then gave their electrons to the band, and fell by 0.4 to 1.5 eV (30% of r²SCAN's gap or more), so the small cell can hold forms that a film wouldn't. They were all three neutral ones whose filled level lay within 0.3 eV of the conduction edge, three of 13 from there to 0.7, and seven of nine at +1 within 0.6, but none of 13 deeper forms. With electrons kept at the defect, 39 levels moved by 0.05 eV (root mean square; 4% of that gap), and 81 formation energies by 0.06, but 20 others, in which more than five atoms move over 0.5 Å, by 0.18 (15%). Those tests were made before the hydroxyl was searched at −1. With about twice the starts its energy stayed within 0.05 eV at 17 of 24 sites, fell at six, by up to 0.3 eV (about 25% of r²SCAN's gap), and rose at one, by 0.4. A site then also starts from the whole cell's other minima, which lowered about one in eight, by a median of 0.3 eV and up to 1.2. Others may be missed by as much. In cells eight times as large, 20 forms with two electrons trapped beside one H were relaxed again too. Five of the nine whose filled level lay over r²SCAN's conduction edge or within 0.3 eV of it gave them to the band, but none of 11 deeper ones. With their electrons kept, their levels moved by 0.05 eV (root mean square; 3% of r²SCAN's gap). With the hydroxyl, 13 r²SCAN levels differed in VASP by 0.02 eV (2% of the gap), and 11 lay on average 0.57 eV over the RPA's, HSE06's 0.36 over, DD-PBE0's 0.04 under and HISS's 0.06 over (19, 12, 1 and 2% of G₀W₀'s gap). The correction for images puts its whole charge at the H, which by a model of two point charges lowers its level by about 0.02 eV.", "lab_check": "Nothing that this method gives for defects in this film has been checked against measurements. Against six measured amorphous oxides with Sn or Mg, HSE06's gaps were on average 31% too narrow, and HISS's and DD-PBE0's 12 and 15% off (root mean squares). What follows is of the same method in oxides of In, Ga and Zn alone. We found no measured thermodynamic level or formation energy of this defect in an amorphous film, so those and their trends with composition are unchecked. r²SCAN and HSE06 make H a shallow donor in crystalline ZnO, In₂O₃ and β-Ga₂O₃, as H or muonium is observed to be, while DD-PBE0 and HISS put its (+1/−1) level 0.3 eV under β-Ga₂O₃'s conduction edge. In dense amorphous InGaZnO₄ each method makes the lowest H⁺ stabler than the lowest H⁻ up to the conduction edge, in all eight cells, and in HSE06 no neutral atom was stable at any of 58 sites, as measured carriers and muons imply. A hydroxyl beside two trapped electrons, which was searched after that check, is stabler than the cell's lowest H⁺ at the edge in one of them in DD-PBE0 and HISS, and in none in r²SCAN or HSE06. With no bar set, H⁻'s filled level there (at the 50 or so sites where it stood out from the valence band) was on average 27% shallower in HSE06 than a measured state that grows with H but may be OH's, and 3 to 6% deeper in HISS and DD-PBE0. Five of hydrogen's harmonic wavenumbers in crystalline ZnO and In₂O₃ were 5.3% from measured ones in r²SCAN (root mean square, with the stretches' anharmonicity taken out), which just misses our bar of 5%. HSE06's gap of amorphous InGaZnO₄ is 21% under measured ones, and DD-PBE0's and HISS's are 8 to 9% over.", "cell": {"atoms": "In50 Mg10 O85", "side_Å": 12.35, "film's_density_g/cm³": 6.47}, "site": "cell 6, site 110, an O that was chosen at random, apart from its cell's others", "cell's_gap_eV": {"r²SCAN": 1.17, "HSE06": 2.11, "DD-PBE0": 2.83, "HISS": 3.01, "HSE06, relaxed": 2.18}, "calculated_static_permittivity_in_the_correction": 14.6, "charges": [{"charge": "+1", "starting_structures": "50, of which 9 went to another place or bonding", "hydrogen_is": "a hydroxyl", "hydrogen": [{"nearest_O_Å": 0.994, "next_O_Å": 1.64, "between_those_O_Å": 2.6, "nearest_O's_metals": "Mg at 2.12 Å (5 O), In at 2.21 Å (6 O), In at 2.22 Å (6 O)", "Bader_charge_e": 0.61}], "from_the_chosen_site_Å": 0.91, "film's_change": {"furthest_move": "In by 1.64 Å", "move_over_0.5_Å": "5 In, 7 O and 1 Mg", "bonds_broken": "10 In–O and 2 Mg–O", "bonds_made": "10 In–O and 2 Mg–O"}, "atoms_within_3.5_Å_xyz": "H 0.00 0.00 0.00; O 0.57 0.51 -0.63; O -0.46 -0.98 1.23; Mg 2.42 0.62 0.41; In 1.27 -1.08 -2.00; In -0.06 2.63 -0.87; In -2.51 -0.91 0.81; O 2.47 -1.37 -0.14; O 0.00 -2.57 -1.22; In 0.60 -0.06 2.80; In 1.01 -2.67 0.81; O -1.82 1.84 -1.73; O 1.94 2.59 0.20; O -2.79 -1.09 -1.27; O -0.74 3.01 1.14; O 2.54 0.43 2.33", "H's_wavenumbers_cm⁻¹": [3118, 1095, 968], "formation_energy_eV": {"r²SCAN": -1.5, "HSE06": -1.37, "DD-PBE0": -1.06, "HISS": -0.95, "HSE06, relaxed": -1.34}, "of_which_the_images'_correction_in_r²SCAN_eV": 0.07}, {"charge": "0", "searched_without": "any start from the hydroxyl beside trapped electrons, which with one electron may be a form too, and the lowest", "starting_structures": "2, of which 2 gave electrons to the conduction band", "no_form": "r²SCAN found none here, and the hybrids weren't tried."}, {"charge": "−1", "searched_as": "H⁻ on metal", "starting_structures": "45, of which 6 went to another place or bonding and 17 gave electrons to the conduction band", "hydrogen_is": "H on metal", "hydrogen": [{"nearest_O_Å": 2.402, "its_metals": "In at 1.90 Å (4 O), In at 1.97 Å (5 O), In at 2.29 Å (5 O)", "Bader_charge_e": -0.46}], "from_the_chosen_site_Å": 3.29, "film's_change": {"furthest_move": "O by 0.55 Å", "move_over_0.5_Å": "1 O"}, "atoms_within_3.5_Å_xyz": "H 0.00 0.00 0.00; In 1.49 -1.05 0.55; In -1.87 0.16 0.63; In -0.34 -0.62 -2.17; O 0.54 1.99 -1.24; O 0.53 -2.25 -0.92; O -0.71 2.00 1.43; O -2.07 0.38 -1.49; O 0.77 -0.69 2.45; O -1.92 -2.06 0.85; O 3.19 0.05 0.14; In 2.36 2.16 -0.23; O 1.66 -0.29 -2.77; In 0.96 1.37 2.82; In -0.99 3.21 -0.57; In -1.01 -1.82 2.77", "H's_wavenumbers_cm⁻¹": [1422, 853, 786], "highest_filled_Kohn–Sham_level_with_over_8%_on_H,_where_near_or_over_the_valence_edge_eV": {"r²SCAN": -0.94, "HSE06": -1.71, "DD-PBE0": -2.43, "HISS": -2.52, "HSE06, relaxed": -1.74}, "formation_energy_eV": {"r²SCAN": 1.31, "HSE06": 1.22, "DD-PBE0": 0.9, "HISS": 0.85, "HSE06, relaxed": 1.18}, "of_which_the_images'_correction_in_r²SCAN_eV": 0.1, "a_lower_form_one_hop_away": {"hop": "from H on metal to a hydroxyl", "barrier_in_r²SCAN_eV": 0.54, "formation_energy_eV": {"r²SCAN": 0.62, "HSE06": 0.4, "DD-PBE0": 0.12, "HISS": 0.18, "HSE06, relaxed": 0.34}}, "to_add_for_a_free_energy_eV": {"for its H, against 0.05 bar of H₂": {"100 °C": 0.31}}}, {"charge": "−1", "searched_as": "a hydroxyl beside two trapped electrons", "starting_structures": "87, of which 62 gave electrons to the conduction band, 17 went to another place or bonding and 3 trapped their charge elsewhere in the film. The structure given was relaxed from a minimum of another search in this cell", "hydrogen_is": "a hydroxyl", "hydrogen": [{"nearest_O_Å": 0.98, "next_O_Å": 2.46, "between_those_O_Å": 2.8, "nearest_O's_metals": "In at 2.20 Å (6 O), In at 2.29 Å (6 O), In at 2.30 Å (6 O)", "Bader_charge_e": 0.5}], "trapped_electrons": {"of_the_highest_filled_level": "In with 4 O has 17% (and gains 0.68 e), In with 4 O has 9% (and gains 0.37 e)", "closest_of_those_metals": "In–In at 2.99 Å, against 3.46 in the perfect film"}, "from_the_chosen_site_Å": 3.03, "film's_change": {"furthest_move": "O by 1.37 Å", "move_over_0.5_Å": "3 O, 2 Mg and 1 In", "bonds_broken": "4 In–O and 1 Mg–O", "bonds_made": "5 In–O and 2 Mg–O"}, "atoms_within_3.5_Å_xyz": "H 0.00 0.00 0.00; O 0.43 0.84 -0.27; O -0.91 0.65 2.19; In -0.50 -2.10 -1.22; In -1.05 2.28 0.48; In -1.78 -1.25 1.34; In 1.12 0.49 -2.42; In 2.54 0.84 0.64; O 1.46 -1.65 -1.97; O -0.77 -0.50 -3.00; In 1.52 -2.49 1.35; O -3.21 -0.38 0.12; O 2.99 0.48 -1.37; O -2.14 1.98 -1.62; O 0.32 -1.93 2.86; O 3.11 -1.30 0.91", "H's_wavenumbers_cm⁻¹": [3354, 921, 735], "trapped_electrons'_Kohn–Sham_level_eV": {"r²SCAN": -0.13, "HSE06": -0.62, "DD-PBE0": -1.3, "HISS": -1.11}, "formation_energy_eV": {"r²SCAN": 1.51, "HSE06": 1.32, "DD-PBE0": 1.01, "HISS": 1.09}, "of_which_the_images'_correction_in_r²SCAN_eV": 0.08, "relaxed_at_+1,_in_r²SCAN_at_the_lower_cutoff": {"over_the_form_given_at_+1_eV": 2.51, "film's_furthest_atom_from_its_first_place_Å": 1.19}}], "level_(+1/−1)_from_the_conduction_edge_eV": {"r²SCAN": 1.4, "HSE06": 1.29, "DD-PBE0": 0.98, "HISS": 0.9, "HSE06, relaxed": 1.26}, "that_level_with_each_form_at_−1_eV": {"searched as H⁻ on metal": {"r²SCAN": 1.4, "HSE06": 1.29, "DD-PBE0": 0.98, "HISS": 0.9, "HSE06, relaxed": 1.26}, "searched as a hydroxyl beside two trapped electrons": {"r²SCAN": 1.51, "HSE06": 1.34, "DD-PBE0": 1.03, "HISS": 1.02}}, "that_level_with_the_lower_forms_one_hop_away_eV": {"r²SCAN": 1.06, "HSE06": 0.89, "DD-PBE0": 0.59, "HISS": 0.56, "HSE06, relaxed": 0.84}, "stable_charge_at_the_conduction_edge,_before_any_hop": {"r²SCAN": "+1", "HSE06": "+1", "DD-PBE0": "+1", "HISS": "+1", "HSE06, relaxed": "+1"}, "those_methods_agree_on_it": true, "notes": ["At charge +1, the film doesn't go back once the defect is undone, but in r²SCAN stays 0.37 eV over where it began.", "In the second form at −1, in r²SCAN, the highest filled level lies over the conduction edge or within 0.3 eV of it, so in a larger cell the band may take its electrons.", "In the second form at −1, relaxing in HSE06 led to another structure, with a move of 0.5 Å, so that has no value.", "In the second form at −1, the film doesn't go back once the defect is undone, but in r²SCAN stays 0.96 eV over where it began."], "note_on_the_runs": "A run of rough relaxations has up to four, with the time of all and the steps of the longest.", "run_times": ["rough r²SCAN relaxations of a search, in our DFT code, 57 runs (145 to 146 atoms): 44 to 1,381 s each on 4 vCPUs (AMD EPYC, Intel Xeon).", "relaxations with a learned potential, and not DFT, 2 runs (146 atoms): 7 s each on one shared H100.", "r²SCAN relaxation and single point, in our DFT code, 6 runs (145 to 146 atoms): 119 to 436 s each on 8 vCPUs (AMD EPYC, Intel Xeon).", "single points in HSE06, DD-PBE0, HISS, with the search for lower states, in our DFT code, 4 runs (145 to 146 atoms): 37 to 65 s each on one H100.", "HSE06 relaxation and single point, in our DFT code, 4 runs (145 to 146 atoms): 19 to 34 s each on one H100.", "r²SCAN force constants by finite differences, in our DFT code, 3 runs (146 atoms): 168 to 460 s each on 8 vCPUs (AMD EPYC, Intel Xeon).", "the molecule H₂ in each method, in our DFT code (2 atoms): 42 s on one H200.", "single points in r²SCAN, HSE06, DD-PBE0, HISS, with the search for lower states, in our DFT code (145 atoms): 100 s on one H100.", "single points in HSE06, with the search for lower states, in our DFT code (145 atoms): 41 s on one H100."]}